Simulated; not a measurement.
{"formula": "Na2YbCdSb2", "space_group": "Pmc2_1", "property": "band gap under pressure", "method": {"name": "r²SCAN+rVV10, from cells of slightly less and more volume with the shape and atoms relaxed, at 0 K", "program": "dft", "known_error": "In our tests of r²SCAN on nine mostly stiff crystals without moments, the gap's dE/d ln V was on average 1.0 eV from the measured one and its dE/dP 7 meV per GPa, though a soft crystal's error per GPa can be many times that."}, "notes": ["The remaining notes are on the crystal's structure and ground state.", "r²SCAN binds trivalent Yb too weakly, by about 0.6 eV for each Yb atom beyond its usual error, and divalent YbCl₂ by 0.4, in our tests against measurement.", "r²SCAN puts ytterbium's filled 4f states too high, so the real gap may be much wider than r²SCAN's."], "caution": "Some of these results are doubtful; see the notes after them.", "structure": {"cell": {"a": 4.616, "b": 9.124, "c": 7.695}, "sites": [["Na", "2a", 0, 0.1696, 0], ["Na", "2b", 0.5, 0.0773, 0.316], ["Yb", "2a", 0, 0.4441, 0.3753], ["Cd", "2b", 0.5, 0.313, 0.7116], ["Sb", "2a", 0, 0.1573, 0.5961], ["Sb", "2b", 0.5, 0.3811, 0.0911]], "relaxed_in": "r²SCAN+rVV10", "starting_structure": "a calculated one from the Materials Project"}, "values": {"gap_slope_with_pressure_meV_per_GPa": -20.3, "gap_slope_with_log_volume_eV": 0.72, "least_direct_gap_slope_with_log_volume_eV": -0.33, "hydrostatic_bulk_modulus_GPa": 35.5}, "ground_state": {"method": "r²SCAN+rVV10", "program": "dft", "energy_above_hull_meV_per_atom": 0, "band_gap_eV": 0.09, "band_gap_with_spin_orbit_eV": 0.0, "magnetic_order": "none"}, "notes_on_the_results": {"notes": ["With 1% less and more volume (steps of 0.01 in ln V), and the shape and atoms relaxed, the pressure changes by +0.36 and −0.35 GPa, which is a bulk modulus of 35.5 GPa. Each 1% of volume changes a by 0.28%, b by 0.34% and c by 0.38%.", "The r²SCAN+rVV10 gap changes by −7 meV when squeezed and by +7 meV when stretched, so dE/d ln V is 0.72 eV and dE/dP is −20.3 meV per GPa.", "The least direct gap changes by +3 meV when squeezed and by −4 meV when stretched, so its dE/d ln V is −0.33 eV and its dE/dP is 9.4 meV per GPa.", "A slope of under 1 eV in the volume is within the method's error, so even its sign is unsure.", "Spin–orbit coupling closes the gap in r²SCAN+rVV10, so these values, which leave it out, may be far off.", "The remaining notes are on the crystal's structure and ground state.", "Spin–orbit coupling takes the ground state's density of states at the Fermi level from 0.00 to 3.11 per eV per atom."]}, "run_times": {"this_property": ["r²SCAN+rVV10 relaxation in a fixed cell, 6 runs (12 atoms, 280 k-points): from 24 s (1 step) to 57 s (4 steps) on 16 vCPUs (AMD EPYC), summing to 4.3 min.", "r²SCAN+rVV10 single point with band energies, 3 runs (12 atoms, 144 k-points, bands at 137 k-points): 24 to 27 s each on 16 vCPUs (AMD EPYC), summing to 78 s.", "Together these used 90 vCPU-minutes."]}}